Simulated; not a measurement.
{"formula": "SiI4", "space_group": "Pa-3", "property": "a calculation that gave no result", "of": "relaxed structure and ground state", "method": {"name": "AM05", "program": "VASP 6.6.1", "in_general": "The crystal is relaxed with density functional theory in VASP, a plane-wave PAW code, using AM05, a GGA functional, with spin. DFT starts from a learned potential's guess (PET-MAD or PET-OMat) where that lies near the starting structure, and from the starting structure too where the guess goes far. A few collinear magnetic orders are tried wherever a moment survives, and the relaxation keeps the starting symmetry unless such an order lowers it. All this is at 0 K, for perfectly ordered crystals, without zero-point energy, spin–orbit coupling, a Hubbard U or long-range dispersion forces. VASP gives the energies, forces and stresses, and our own optimiser moves the atoms and the cell, with the stress corrected for the finite cutoff."}, "notes": ["Its times may leave out other runs that it had begun."], "structure": {"relaxed_in": null, "starting_structure": "a measured one from the Crystallography Open Database", "before_relaxation": {"space_group": "Pa-3", "cell": {"a": 11.98}, "sites": [["Si", "8c", 0.1307, 0.1307, 0.1307], ["I", "8c", 0.2471, 0.2471, 0.2471], ["I", "24d", 0.0081, 0.248, 0.02]]}}, "notes_on_the_results": {"notes": ["It was stopped before it finished."]}, "run_times": {"this_calculation": ["VASP, AM05 single point (40 atoms, 4 k-points, spin-polarised, light settings): 98 s on 32 vCPUs (Intel Xeon).", "The learned potential PET-OMat, finite-difference Hessian to precondition DFT's relaxation, 2 runs (40 atoms): 8 to 11 s each on 4 vCPUs.", "VASP, AM05 relaxation, unconverged (40 atoms, 4 k-points, 26 steps): 95 min on 32 vCPUs (Intel Xeon).", "VASP, AM05 relaxation, unfinished (40 atoms, 4 k-points): 10 h on 32 vCPUs (AMD EPYC).", "Together these used 372 vCPU-hours."]}}